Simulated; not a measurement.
{"formula": "CsBaMnO4", "space_group": "Pnma", "property": "refractive index and optical absorption", "method": {"name": "r²SCAN+U by independent particles, moved to HSE06's gap, without excitons, local fields, phonons or spin–orbit coupling", "program": "dft", "known_error": "We have no test on magnets, and in our tests on 54 other crystals with direct gaps over 1.2 eV, it missed the refractive index measured below the gap by 3% on average."}, "notes": ["In a magnet one shift for all transitions is crude, and those within an ion's own shell, which colour many such crystals, are missing.", "The onsets share the error of HSE06's gap. In our tests on 44 magnetic insulators of 3d metals, HSE06 missed the measured gap, mostly an edge of absorption, by 0.7 eV on average, and was usually too wide.", "Coordinates of k are in the reciprocal axes of the conventional cell.", "The remaining notes are on the crystal's structure and ground state.", "In our tests on oxides, the gap in r²SCAN with a U missed measured ones by 0.5 eV on average, and was about as often too wide as too narrow.", "r²SCAN+U can choose the wrong magnetic order, or give one to a crystal that really has none."], "caution": "The crystal's structure or ground state is in some doubt; see the notes after the results.", "values": {"refractive_index_at_long_wavelengths": 1.92, "electronic_permittivity": 3.68, "refractive_index_at_589_nm": 1.97, "refractive_index_at_589_nm_by_polarisation": {"along a": 1.97, "along b": 1.98, "along c": 1.97}, "birefringence_at_long_wavelengths": 0.009, "birefringence_at_589_nm": 0.014, "abbe_number": 22, "onset_of_direct_absorption_at_1_per_μm_eV": 3.53, "onset_above_band_gap_eV": 0.06, "onset_of_direct_absorption_at_10_per_μm_eV": 3.77, "direct_absorption_at_589_nm_per_μm": 0, "efficiency_of_an_ideal_solar_cell_0.5_μm_thick_by_direct_absorption_percent": 1.1}, "structure": {"cell": {"a": 8.113, "b": 5.946, "c": 10.507}, "sites": [["Cs", "4c", 0.1456, 0.25, 0.0837], ["Ba", "4c", 0.0014, 0.25, 0.6898], ["Mn", "4c", 0.2214, 0.25, 0.4129], ["O", "4c", 0.0138, 0.25, 0.4216], ["O", "4c", 0.2933, 0.25, 0.5648], ["O", "8d", 0.2177, 0.5134, 0.836]], "relaxed_in": "r²SCAN+U (U = 1.7 eV on Mn)", "starting_structure": "a guess, made by putting other elements into another crystal's structure, and relaxing or resizing it with learned potentials"}, "ground_state": {"method": "r²SCAN+U", "program": "dft", "energy_above_hull_meV_per_atom": 0, "magnetic_order": "ferromagnetic", "kind_of_order_is_decided_in_this_method": false}, "notes_on_the_results": {"notes": ["Every transition is moved up by 1.38 eV, which makes the least direct gap 3.52 eV, as in HSE06. The band gap in HSE06 is 3.46 eV, and without phonons nothing is absorbed between the two.", "The transition across r²SCAN+U's least direct gap, at a point near k = (0.21, 0, 0), is forbidden or nearly so: its Kane energy 2|p|²/m is under 0.01 eV. The first transition at that point whose mean Kane energy is 1 eV or more lies 2.02 eV higher.", "The polarisations' onsets lie close together: their spread, from where one reaches 1 per μm to where all do, is 0.03 eV.", "Up to 11 eV, the mean ε₂, smoothed by 0.1 eV, has peaks of 1.6 at 3.9 eV, 3.9 at 6.4 eV, 5.1 at 7.5 eV and 5.5 at 8.5 eV.", "The remaining notes are on the crystal's structure and ground state.", "The magnetic order is undecided, since the lowest states are too close to rank with confidence.", "The gap depends on the order: in r²SCAN+U and on the same k-points, another state, with opposed spins and no net moment, has a gap that is 0.10 eV wider."]}, "run_times": {"this_property": ["HSE06 single point with band energies (28 atoms, 18 k-points, bands at 9 k-points, spin-polarised): 93 s on 16 vCPUs (Intel Xeon).", "r²SCAN+U single point with independent-particle optics (28 atoms, 80 k-points, 40-point k-mesh for the optics, 260 bands, k·p interpolation between the k-points, spin-polarised): 2.6 min on 16 vCPUs (Intel Xeon).", "r²SCAN+U single point with independent-particle optics (28 atoms, 80 k-points, 1 k-point for the optics, 83 empty bands, spin-polarised): 1.8 min on 16 vCPUs (Intel Xeon).", "Together these used 95 vCPU-minutes."]}}